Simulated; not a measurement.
{"formula": "CaCd2", "space_group": "Imma", "property": "electric field gradients and quadrupole couplings", "method": {"name": "r²SCAN", "program": "dft", "known_error": "In our tests on 74 crystals, 83 quadrupole couplings of various elements lay typically 10% from the measured ones, and within 25% four times in five, though small ones can be far off."}, "notes": ["The gradients are for atoms at rest. Vzz is the tensor's principal value of largest size. A coupling is the size of eQVzz/h, for the isotope's tabulated quadrupole moment Q (Stone, IAEA, INDC(NDS)-0833, 2021)."], "caution": "Some of these results are doubtful; see the notes after them.", "structure": {"cell": {"a": 4.934, "b": 7.565, "c": 8.39}, "sites": [["Ca", "4e", 0, 0.25, 0.0404], ["Cd", "8h", 0, 0.0473, 0.6649]], "relaxed_in": "r²SCAN", "starting_structure": "a calculated one from the Materials Project"}, "values": {"sites": {"Ca": {"Vzz_1e21_V_per_m2": -0.58, "asymmetry": 0.63, "Vzz_axis": "along b", "isotope": "43Ca", "quadrupole_coupling_size_MHz": 0.569, "highest_NQR_line_MHz": 0.117}, "Cd": {"Vzz_1e21_V_per_m2": 8.41, "asymmetry": 0.31}}}, "ground_state": {"method": "r²SCAN", "program": "dft", "energy_above_hull_meV_per_atom": 0, "magnetic_order": "none"}, "notes_on_the_results": {"notes": ["At Cd, a coarser mesh of k-points may change the gradient by up to a quarter, or by 0.04 × 10²¹ V/m² where it is small."]}, "run_times": {"this_property": ["r²SCAN single point with electric field gradients (6 atoms, 2,592 k-points): 16 s on 16 vCPUs (AMD EPYC).", "r²SCAN single point with electric field gradients (6 atoms, 1,215 k-points): 24 s on 4 vCPUs (AMD EPYC).", "Together these used 5.9 vCPU-minutes."]}}